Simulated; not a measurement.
{"series": "Cr adatoms on faces of Ta", "what_changes": "the face", "about": "These values are gathered from the members' own records, and the series may have further members that aren't given here. A pair of members is compared in the methods that have both. The methods disagree on it if two put it in opposite orders, each by more than any stated margin, and it's otherwise too close to tell if one is within that margin. Signs are counted likewise. A percentage is null where the mean size is within the margin. Agreement between methods doesn't show that they're right.", "quantities": [{"quantity": "barrier for hopping, in the easiest direction, in eV", "methods_and_checks": ["Plane-wave PAW in the DFT code. Sites and paths were searched on a learned potential that was corrected to each member's first method, and were converged in every semilocal one, while any hybrid's values are single points. A barrier for hopping is the highest saddle on the lowest route that was found from the adatom's lowest site to a copy of it, less that site's energy. On flat faces, mostly of metals, r²SCAN+rVV10's barriers have a median error of 26% against 87 measurements, which misses our mark of 20%."], "members": [{"member": "Ta(100)", "note": "Its own record lists a doubt.", "r²SCAN+rVV10": 1.005, "PBEsol": 1.009, "RPBE": 0.968}, {"member": "Ta(110)", "r²SCAN+rVV10": 0.26, "PBEsol": 0.366, "RPBE": 0.289}], "agreement": {"margin": 0.02, "all methods": {"on_each_member's_sign": {"agree": 2, "disagree": 0}, "on_each_pair's_order": {"agree": 1, "disagree": 0}}, "PBEsol against r²SCAN+rVV10": {"on_each_member's_sign": {"agree": 2, "disagree": 0}, "on_each_pair's_order": {"agree": 1, "disagree": 0}, "mean_difference": 0.055, "mean_absolute_difference_as_percent_of_the_mean_size": 8.7, "mean_absolute_difference_in_changes_between_members_as_percent_of_their_mean_size": 13.7}, "RPBE against r²SCAN+rVV10": {"on_each_member's_sign": {"agree": 2, "disagree": 0}, "on_each_pair's_order": {"agree": 1, "disagree": 0}, "mean_difference": -0.004, "mean_absolute_difference_as_percent_of_the_mean_size": 5.2, "mean_absolute_difference_in_changes_between_members_as_percent_of_their_mean_size": 8.9}}}, {"quantity": "adsorption energy, in eV", "methods_and_checks": ["Plane-wave PAW in the DFT code. Sites and paths were searched on a learned potential that was corrected to each member's first method, and were converged in every semilocal one, while any hybrid's values are single points. An adsorption energy is from the clean slab and the free atom, and is negative where the atom binds. Against 26 measured adsorption energies of metal atoms, nearly all on metals, r²SCAN+rVV10's median error is 26% (0.53 eV; always guessing the measured median gives 15%), and it binds too strongly in 21. That misses our mark of 10%."], "members": [{"member": "Ta(100)", "note": "Its own record lists a doubt.", "r²SCAN+rVV10": -3.045, "PBEsol": -4.082, "RPBE": -2.935}, {"member": "Ta(110)", "r²SCAN+rVV10": -3.295, "PBEsol": -3.57, "RPBE": -2.896}], "agreement": {"margin": 0.02, "all methods": {"on_each_member's_sign": {"agree": 2, "disagree": 0}, "on_each_pair's_order": {"agree": 0, "disagree": 1}}, "PBEsol against r²SCAN+rVV10": {"on_each_member's_sign": {"agree": 2, "disagree": 0}, "on_each_pair's_order": {"agree": 0, "disagree": 1}, "mean_difference": -0.656, "mean_absolute_difference_as_percent_of_the_mean_size": 20.7, "mean_absolute_difference_in_changes_between_members_as_percent_of_their_mean_size": 304.8}, "RPBE against r²SCAN+rVV10": {"on_each_member's_sign": {"agree": 2, "disagree": 0}, "on_each_pair's_order": {"agree": 0, "disagree": 1}, "mean_difference": 0.254, "mean_absolute_difference_as_percent_of_the_mean_size": 8.0, "mean_absolute_difference_in_changes_between_members_as_percent_of_their_mean_size": 115.6}}}]}